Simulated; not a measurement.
{"formula": "MgCoFe2Ti3(PO4)6", "space_group": "P1", "property": "electric field gradients and quadrupole couplings", "method": {"name": "r²SCAN+U (U = 2.3 eV on Co, 2.5 eV on Fe and 1.4 eV on Ti)", "program": "dft", "known_error": "In our tests on 74 crystals, none a known magnet or with a U, 83 quadrupole couplings lay typically 10% from the measured ones, but small ones can be far off, and in four salts with nearly degenerate d orbitals Fe's Mössbauer splittings were mostly 1.6 to 3 times too large."}, "notes": ["The gradients are for atoms at rest. Vzz is the tensor's principal value of largest size. A coupling is the size of eQVzz/h, for the isotope's tabulated quadrupole moment Q (Stone, IAEA, INDC(NDS)-0833, 2021). A site's number counts its element's sites in the structure's order.", "The gradients are those of the magnetic state, whose order, uneven filling of the orbitals or slight distortion can give a site a gradient or an asymmetry that the structure's symmetry forbids. Where it makes a site's atoms differ, the largest is given. An NQR line leaves out the hyperfine field of that order, which would split it.", "The remaining notes are on the crystal's structure and ground state.", "In our tests on oxides, the gap in r²SCAN with a U missed measured ones by 0.5 eV on average, and was about as often too wide as too narrow.", "r²SCAN+U can choose the wrong magnetic order, or give one to a crystal that really has none."], "caution": "Some of these results are doubtful; see the notes after them.", "values": {"sites": {"Mg": {"Vzz_1e21_V_per_m2": -1.35, "asymmetry": 0.55, "isotope": "25Mg", "quadrupole_coupling_size_MHz": 6.49, "highest_NQR_line_MHz": 1.85}, "Co": {"Vzz_1e21_V_per_m2": 8.65, "asymmetry": 0.7, "Vzz_axis": "at 42° to its shortest bond (to O)", "isotope": "59Co", "quadrupole_coupling_size_MHz": 87.9, "highest_NQR_line_MHz": 17.9}, "Fe1": {"Vzz_1e21_V_per_m2": 17.3, "asymmetry": 0.16}, "Fe2": {"Vzz_1e21_V_per_m2": 17.9, "asymmetry": 0.44}, "Ti1": {"Vzz_1e21_V_per_m2": 7.13, "asymmetry": 0.52, "isotope": "49Ti", "quadrupole_coupling_size_MHz": 42.6, "highest_NQR_line_MHz": 8.87}, "Ti2": {"Vzz_1e21_V_per_m2": -8.02, "asymmetry": 0.16, "isotope": "49Ti", "quadrupole_coupling_size_MHz": 47.9, "highest_NQR_line_MHz": 10.2}, "Ti3": {"Vzz_1e21_V_per_m2": 1.41, "asymmetry": 0.86, "isotope": "49Ti", "quadrupole_coupling_size_MHz": 8.44, "highest_NQR_line_MHz": 1.67}, "P1": {"Vzz_1e21_V_per_m2": -2.56, "asymmetry": 0.44}, "P2": {"Vzz_1e21_V_per_m2": -3.02, "asymmetry": 0.25}, "P3": {"Vzz_1e21_V_per_m2": 1.6, "asymmetry": 0.57}, "P4": {"Vzz_1e21_V_per_m2": 1.25, "asymmetry": 0.37}, "P5": {"Vzz_1e21_V_per_m2": -2.86, "asymmetry": 0.57}, "P6": {"Vzz_1e21_V_per_m2": -2.77, "asymmetry": 0.09}, "O1": {"Vzz_1e21_V_per_m2": 8.99, "asymmetry": 0.09, "isotope": "17O", "quadrupole_coupling_size_MHz": 5.56, "highest_NQR_line_MHz": 1.67}, "O2": {"Vzz_1e21_V_per_m2": 9.29, "asymmetry": 0.6, "isotope": "17O", "quadrupole_coupling_size_MHz": 5.75, "highest_NQR_line_MHz": 1.62}, "O3": {"Vzz_1e21_V_per_m2": 10.3, "asymmetry": 0.2, "isotope": "17O", "quadrupole_coupling_size_MHz": 6.4, "highest_NQR_line_MHz": 1.9}, "O4": {"Vzz_1e21_V_per_m2": 9.42, "asymmetry": 0.04, "isotope": "17O", "quadrupole_coupling_size_MHz": 5.83, "highest_NQR_line_MHz": 1.75}, "O5": {"Vzz_1e21_V_per_m2": 9.87, "asymmetry": 0.45, "isotope": "17O", "quadrupole_coupling_size_MHz": 6.11, "highest_NQR_line_MHz": 1.77}, "O6": {"Vzz_1e21_V_per_m2": 9.1, "asymmetry": 0.46, "isotope": "17O", "quadrupole_coupling_size_MHz": 5.64, "highest_NQR_line_MHz": 1.63}, "O7": {"Vzz_1e21_V_per_m2": 9.41, "asymmetry": 0.16, "isotope": "17O", "quadrupole_coupling_size_MHz": 5.82, "highest_NQR_line_MHz": 1.74}, "O8": {"Vzz_1e21_V_per_m2": 9.75, "asymmetry": 0.14, "isotope": "17O", "quadrupole_coupling_size_MHz": 6.04, "highest_NQR_line_MHz": 1.8}, "O9": {"Vzz_1e21_V_per_m2": 9.56, "asymmetry": 0.49, "isotope": "17O", "quadrupole_coupling_size_MHz": 5.92, "highest_NQR_line_MHz": 1.7}, "O10": {"Vzz_1e21_V_per_m2": 8.44, "asymmetry": 0.4, "isotope": "17O", "quadrupole_coupling_size_MHz": 5.23, "highest_NQR_line_MHz": 1.52}, "O11": {"Vzz_1e21_V_per_m2": 9.1, "asymmetry": 0.19, "isotope": "17O", "quadrupole_coupling_size_MHz": 5.63, "highest_NQR_line_MHz": 1.68}, "O12": {"Vzz_1e21_V_per_m2": 9.19, "asymmetry": 0.69, "isotope": "17O", "quadrupole_coupling_size_MHz": 5.69, "highest_NQR_line_MHz": 1.58}, "O13": {"Vzz_1e21_V_per_m2": 9.69, "asymmetry": 0.49, "isotope": "17O", "quadrupole_coupling_size_MHz": 6.0, "highest_NQR_line_MHz": 1.72}, "O14": {"Vzz_1e21_V_per_m2": 9.17, "asymmetry": 0.13, "isotope": "17O", "quadrupole_coupling_size_MHz": 5.67, "highest_NQR_line_MHz": 1.7}, "O15": {"Vzz_1e21_V_per_m2": 9.47, "asymmetry": 0.05, "isotope": "17O", "quadrupole_coupling_size_MHz": 5.86, "highest_NQR_line_MHz": 1.76}, "O16": {"Vzz_1e21_V_per_m2": 9.31, "asymmetry": 0.04, "isotope": "17O", "quadrupole_coupling_size_MHz": 5.76, "highest_NQR_line_MHz": 1.73}, "O17": {"Vzz_1e21_V_per_m2": 9.43, "asymmetry": 0.6, "isotope": "17O", "quadrupole_coupling_size_MHz": 5.84, "highest_NQR_line_MHz": 1.65}, "O18": {"Vzz_1e21_V_per_m2": 9.72, "asymmetry": 0.47, "isotope": "17O", "quadrupole_coupling_size_MHz": 6.02, "highest_NQR_line_MHz": 1.74}, "O19": {"Vzz_1e21_V_per_m2": 9.75, "asymmetry": 0.02, "isotope": "17O", "quadrupole_coupling_size_MHz": 6.03, "highest_NQR_line_MHz": 1.81}, "O20": {"Vzz_1e21_V_per_m2": 9.22, "asymmetry": 0.11, "isotope": "17O", "quadrupole_coupling_size_MHz": 5.71, "highest_NQR_line_MHz": 1.71}, "O21": {"Vzz_1e21_V_per_m2": 8.8, "asymmetry": 0.14, "isotope": "17O", "quadrupole_coupling_size_MHz": 5.45, "highest_NQR_line_MHz": 1.63}, "O22": {"Vzz_1e21_V_per_m2": 9.51, "asymmetry": 0.64, "isotope": "17O", "quadrupole_coupling_size_MHz": 5.89, "highest_NQR_line_MHz": 1.65}, "O23": {"Vzz_1e21_V_per_m2": 9.14, "asymmetry": 0.66, "isotope": "17O", "quadrupole_coupling_size_MHz": 5.66, "highest_NQR_line_MHz": 1.58}, "O24": {"Vzz_1e21_V_per_m2": 9.8, "asymmetry": 0.17, "isotope": "17O", "quadrupole_coupling_size_MHz": 6.07, "highest_NQR_line_MHz": 1.81}}}, "structure": {"cell": {"a": 8.421, "b": 8.556, "c": 8.515, "alpha": 61.48, "beta": 62.25, "gamma": 61.48}, "sites": [["Mg", "1a", 0.0011, 0.0008, 0.005], ["Co", "1a", 0.339, 0.3653, 0.3705], ["Fe", "1a", 0.4793, 0.5192, 0.5171], ["Fe", "1a", 0.7304, 0.3901, 0.1398], ["Ti", "1a", 0.1419, 0.1584, 0.1547], ["Ti", "1a", 0.6319, 0.6627, 0.6386], ["Ti", "1a", 0.8472, 0.876, 0.8536], ["P", "1a", 0.036, 0.4759, 0.7487], ["P", "1a", 0.2358, 0.975, 0.5598], ["P", "1a", 0.4492, 0.7753, 0.0367], ["P", "1a", 0.552, 0.2678, 0.9588], ["P", "1a", 0.7402, 0.0589, 0.4558], ["P", "1a", 0.9329, 0.5637, 0.2492], ["O", "1a", 0.0329, 0.2887, 0.9202], ["O", "1a", 0.0779, 0.9474, 0.755], ["O", "1a", 0.1019, 0.5053, 0.3044], ["O", "1a", 0.1596, 0.0302, 0.4016], ["O", "1a", 0.2337, 0.4603, 0.6046], ["O", "1a", 0.2491, 0.9218, 0.0688], ["O", "1a", 0.3013, 0.1212, 0.5371], ["O", "1a", 0.3826, 0.2101, 0.0201], ["O", "1a", 0.3889, 0.7794, 0.5677], ["O", "1a", 0.4718, 0.6052, 0.2194], ["O", "1a", 0.4894, 0.7076, 0.8835], ["O", "1a", 0.5415, 0.3278, 0.108], ["O", "1a", 0.5568, 0.4245, 0.7668], ["O", "1a", 0.5942, 0.2601, 0.4394], ["O", "1a", 0.6016, 0.8591, 0.9809], ["O", "1a", 0.6726, 0.91, 0.4875], ["O", "1a", 0.7451, 0.1047, 0.9345], ["O", "1a", 0.7388, 0.5849, 0.4059], ["O", "1a", 0.8171, 0.0048, 0.6125], ["O", "1a", 0.8858, 0.5163, 0.6723], ["O", "1a", 0.8922, 0.0863, 0.255], ["O", "1a", 0.9199, 0.7597, 0.091], ["O", "1a", 0.9464, 0.417, 0.1816], ["O", "1a", 0.9769, 0.6368, 0.8215]], "relaxed_in": "r²SCAN+U (U = 2.3 eV on Co, 2.5 eV on Fe and 1.4 eV on Ti)", "starting_structure": "a calculated one from the Materials Project"}, "ground_state": {"method": "r²SCAN+U", "program": "dft", "energy_above_hull_meV_per_atom": 50, "magnetic_order": "ferrimagnetic", "kind_of_order_is_decided_in_this_method": false}, "notes_on_the_results": {"notes": ["By Löwdin's projections, Co's d orbitals hold 7.19 electrons, and dxy + dx²−y² − (dxz + dyz)/2 − dz² is +0.30, with z along the axis of Vzz. These counts move charge from anions to cations, so they compare only between sites with like neighbours, and to about 0.03 electron. A positive imbalance makes Vzz more positive, but uneven p orbitals, which aren't counted, often outweigh it.", "Where the asymmetry is near 1, Vzz's sign and axis say little.", "The remaining notes are on the crystal's structure and ground state.", "The lowest calculated mixture of competing phases rests on the fitted energy of Co, with which that metal's compounds are usually off by 0.1 eV for each of its atoms, and seldom by over 0.3. Alloys and other metal-rich compounds of Co are left out in r²SCAN+U, and one of them might lower the mixture.", "The magnetic order is undecided, since the lowest states are too close to rank with confidence.", "The electrons with a U may settle in several states, and this is the lowest that a search found in this cell."]}, "run_times": {"this_property": ["r²SCAN+U single point with electric field gradients (37 atoms, 90 k-points, spin-polarised): 2.8 min on 16 vCPUs (AMD EPYC).", "r²SCAN+U single point (37 atoms, 90 k-points, spin-polarised): 4.4 min on 16 vCPUs (AMD EPYC).", "Together these used 1.9 vCPU-hours."]}}